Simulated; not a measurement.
{"material": "amorphous SiO₂/largely crystalline HfO₂ with an oxide layer of 75% Ga and 25% Ba", "family": "dipole layers between amorphous silica and largely crystalline hafnia", "design": {"dopant": "Ga", "codopant": "Ba", "share": 25}, "added_cations_1e14_per_cm2": {"Ba": 1.81, "Ga": 5.44}, "method": "Learned potentials made this structure. NEP89 quenched the two films, and PET-MAD relaxed them, and then, with every mass set to 25 u, melted the middle of the stack at 5000 K, held it at 3200 K for 4.5 ps, cooled it to 1400 K in 9 ps and then to 100 K, and relaxed it. r²SCAN at 500 eV (PAW, Γ point, dipole correction) then relaxed it for up to 12 steps, towards 0.12 eV/Å. Atoms tagged 0 stayed where the potentials put them, and those tagged 2 moved as one body. The undoped stacks' and crystalline oxides' values were calculated beforehand in the DFT code, with the same PAW files. A threshold shift is the vacuum step of a blank, which is the same stack with a layer of HfO₂, less this stack's.", "check_against_measurements": "This method missed its check: for six elements, differences between mean shifts were 0.32 V off, where 0.25 was allowed and predicting no change gives 0.44. That supports a large change's direction, and not its size. The other quantities are unchecked. No measured shift was compared for Ba. No measured shift was compared for Ga.", "limits": "There is no silicon channel, gate metal or fixed charge, and the layer was put at the interface by hand. The potentials have no explicit long-range electrostatics. PET-MAD's energies favour large dipoles more than r²SCAN's do, so it probably exaggerates differences between layers. The slab's free faces can set its gap. The melt's height is fixed by an assumed volume for each oxide, which the added thickness mostly repeats.", "note": "This is one small glass. Its step scatters from glass to glass by 0.6 to 1.2 V, depending on the layer, so only the mean of many is a prediction. A state's shares are as the DFT code divides it among the atoms, and another division would give other shares.", "zero_of_the_shifts": "The blank only adds HfO₂ to HfO₂, which should shift nothing, yet its vacuum step lies 0.26 ± 0.05 V from that of the stack with no layer, for an unknown cause. So the zero of these shifts is unsure by about that much, and those from the blank were mostly more negative than the measured ones.", "threshold_shift_of_all_cells_V": {"mean": -0.39, "standard_error": 0.079, "cells": 128, "mean_from_the_stack_with_no_layer": -0.126}, "r2SCAN": {"vacuum_step_hafnia_less_silica_eV": 0.439, "slab_gap_eV": 3.08, "highest_filled_state_shares": {"O": 0.94, "Si": 0.0, "Hf": 0.06, "Ga": 0.0, "Ba": 0.0}, "lowest_empty_state_shares": {"O": 0.6, "Si": 0.07, "Hf": 0.07, "Ga": 0.24, "Ba": 0.03}, "threshold_shift_V": -1.804, "largest_force_left_eV_per_angstrom": 0.072, "dopants": {"Ba": {"effective_coordination_number": 6.03, "oxygen_bond_angstrom": 2.781, "share_of_its_oxygens_on_Si": 0.85, "share_of_its_oxygens_on_Hf": 0.38}, "Ga": {"effective_coordination_number": 4.03, "oxygen_bond_angstrom": 1.861, "share_of_its_oxygens_on_Si": 0.35, "share_of_its_oxygens_on_Hf": 0.55}}, "Si_O_Si_bridges": 42, "oxygens_on_one_Si": 12, "O_O_bonds": 0}, "structure_from_the_learned_potentials": {"cell_angstrom": [10.5, 10.5, 29.0], "elements": "O O O O O Si Si O Si Si Si Si O O O O O O Si O O O Si O Si Si O Si Si O O O O O O Si O O O O Si O O O O Si Si Si O O O Si Si Si O O O O O O O Si O O O Si O O Si Si O O Hf O O O Hf Hf O O O O Hf O O Hf O O Hf O Hf O O O Hf O O O O O Hf Hf O O O O O O O Hf O O O O O O O Hf Hf Hf Hf O O O O O Hf O O Hf Hf O O Hf Hf O O Hf Hf O Hf Hf O O Ga O O Ga Ga O O O O Ba O Ga Ga O O Ba O Ga O", "tags": "0001110111010010110000111011001110100011000101001010110000100111100011111221121121211121112222111222211222222112111211222111222222121121121112211111111111111111111", "positions_angstrom": [[0.65, 7.372, 8.732], [7.923, 1.244, 8.961], [8.606, 9.774, 5.948], [8.126, 2.995, 15.257], [5.268, 10.224, 12.775], [7.645, 6.82, 10.119], [7.054, 9.508, 6.39], [4.58, 3.784, 9.802], [8.241, 2.831, 9.312], [5.904, 6.301, 12.317], [3.577, 5.791, 7.323], [0.389, 7.281, 11.945], [9.646, 9.429, 8.256], [1.666, 3.479, 5.396], [8.711, 8.021, 10.156], [0.365, 2.667, 7.494], [2.85, 1.605, 19.922], [8.18, 5.483, 10.822], [6.63, 6.561, 7.126], [2.725, 1.775, 7.017], [2.504, 6.864, 6.724], [7.392, 6.573, 8.57], [1.604, 1.187, 13.237], [1.11, 1.415, 11.653], [5.62, 3.465, 10.974], [6.426, 0.661, 8.698], [5.8, 0.387, 10.16], [9.46, 4.612, 11.306], [10.016, 9.482, 6.687], [9.395, 3.806, 5.623], [9.526, 3.364, 10.202], [6.355, 7.181, 11.026], [1.861, 7.148, 12.653], [0.58, 0.2, 6.504], [9.303, 3.991, 12.77], [1.262, 1.297, 7.507], [8.175, 3.65, 7.936], [7.003, 2.709, 5.697], [5.244, 2.226, 11.958], [2.864, 5.113, 11.327], [0.353, 3.848, 6.347], [1.536, 0.612, 8.936], [5.041, 6.431, 7.414], [3.407, 0.714, 10.888], [3.737, 4.37, 6.577], [3.047, 6.006, 12.663], [5.783, 1.675, 6.006], [3.136, 2.977, 6.012], [7.004, 3.175, 10.283], [4.432, 2.27, 5.279], [0.304, 1.626, 14.143], [7.929, 3.869, 6.35], [3.064, 4.351, 9.926], [2.066, 1.418, 10.315], [6.676, 9.743, 7.963], [6.801, 7.912, 6.221], [5.627, 1.62, 7.64], [6.175, 0.134, 5.564], [7.451, 8.728, 14.209], [0.434, 5.36, 6.964], [0.163, 8.031, 6.271], [10.135, 8.408, 9.447], [0.455, 8.572, 10.878], [1.722, 10.059, 13.301], [0.12, 5.792, 11.288], [0.928, 6.899, 7.177], [2.892, 5.455, 8.754], [7.207, 5.324, 6.239], [4.919, 0.643, 11.522], [7.788, 1.482, 15.864], [2.176, 2.991, 9.864], [3.177, 5.014, 13.924], [3.464, 2.59, 18.198], [1.436, 0.154, 21.708], [10.18, 8.259, 23.718], [6.644, 6.412, 20.066], [3.55, 6.3, 16.617], [3.183, 1.57, 22.192], [10.196, 1.46, 20.077], [7.946, 6.694, 17.821], [6.685, 0.201, 23.663], [6.27, 9.453, 16.818], [10.181, 6.819, 22.195], [9.285, 5.928, 15.156], [9.917, 2.136, 17.481], [8.727, 2.479, 19.077], [4.932, 7.934, 21.904], [5.292, 3.106, 18.396], [1.453, 5.016, 19.692], [7.076, 1.453, 19.98], [4.933, 9.407, 23.293], [8.444, 5.405, 21.709], [3.182, 0.201, 23.664], [8.429, 7.931, 21.907], [2.922, 10.02, 17.108], [1.622, 5.739, 17.739], [2.568, 6.727, 19.983], [6.679, 8.26, 23.721], [4.932, 2.685, 21.901], [6.684, 5.45, 23.664], [4.933, 4.156, 23.292], [5.393, 4.714, 19.627], [9.767, 7.727, 13.025], [10.185, 5.45, 23.668], [3.183, 5.452, 23.666], [3.183, 8.261, 23.719], [8.444, 0.154, 21.709], [1.435, 5.404, 21.709], [10.185, 0.199, 23.666], [1.26, 7.781, 18.732], [3.222, 4.124, 19.532], [8.433, 2.682, 21.906], [4.87, 5.982, 18.201], [5.182, 7.169, 15.964], [2.165, 1.533, 16.908], [1.432, 7.932, 21.908], [0.01, 7.624, 17.255], [5.772, 9.577, 14.862], [3.181, 6.821, 22.194], [6.68, 6.821, 22.195], [1.433, 9.406, 23.294], [3.072, 8.068, 17.626], [4.354, 0.642, 17.962], [7.474, 1.505, 17.462], [4.937, 0.158, 21.708], [10.185, 3.01, 23.716], [8.433, 9.405, 23.294], [6.681, 3.011, 23.717], [1.436, 2.682, 21.904], [1.435, 4.156, 23.293], [8.535, 5.775, 19.487], [3.185, 3.01, 23.718], [6.27, 8.988, 19.297], [6.21, 0.287, 18.609], [6.682, 1.572, 22.193], [1.481, 9.804, 18.721], [1.182, 9.792, 15.972], [8.436, 4.156, 23.293], [6.231, 7.585, 17.896], [10.02, 4.216, 19.38], [0.291, 1.094, 16.11], [10.184, 1.569, 22.192], [4.934, 5.406, 21.707], [7.423, 4.09, 19.303], [0.431, 6.238, 16.156], [2.753, 2.194, 13.836], [6.944, 6.121, 13.52], [9.459, 4.121, 14.584], [2.086, 8.812, 14.608], [8.94, 0.414, 15.505], [0.64, 4.262, 15.386], [5.642, 4.709, 11.994], [3.732, 9.53, 15.273], [5.573, 3.582, 14.527], [3.461, 4.048, 16.372], [2.32, 3.681, 14.917], [1.313, 0.655, 19.89], [6.434, 1.027, 15.031], [10.35, 6.763, 19.99], [9.052, 10.332, 12.877], [2.002, 7.07, 15.306], [8.34, 7.141, 14.144], [4.43, 6.878, 12.69]]}, "structure_after_r2SCAN": {"cell_angstrom": [10.5, 10.5, 29.0], "elements": "O O O O O Si Si O Si Si Si Si O O O O O O Si O O O Si O Si Si O Si Si O O O O O O Si O O O O Si O O O O Si Si Si O O O Si Si Si O O O O O O O Si O O O Si O O Si Si O O Hf O O O Hf Hf O O O O Hf O O Hf O O Hf O Hf O O O Hf O O O O O Hf Hf O O O O O O O Hf O O O O O O O Hf Hf Hf Hf O O O O O Hf O O Hf Hf O O Hf Hf O O Hf Hf O Hf Hf O O Ga O O Ga Ga O O O O Ba O Ga Ga O O Ba O Ga O", "tags": "0001110111010010110000111011001110100011000101001010110000100111100011111221121121211121112222111222211222222112111211222111222222121121121112211111111111111111111", "positions_angstrom": [[0.65, 7.372, 8.732], [7.923, 1.244, 8.961], [8.606, 9.774, 5.948], [7.883, 3.039, 15.046], [5.148, 10.168, 12.675], [7.613, 6.837, 10.116], [7.054, 9.508, 6.39], [4.571, 3.783, 9.782], [8.23, 2.839, 9.316], [5.827, 6.318, 12.266], [3.577, 5.791, 7.323], [0.3, 7.33, 11.905], [9.646, 9.429, 8.256], [1.666, 3.479, 5.396], [8.686, 8.025, 10.131], [0.365, 2.667, 7.494], [2.486, 1.866, 19.675], [8.116, 5.483, 10.788], [6.63, 6.561, 7.126], [2.725, 1.775, 7.017], [2.504, 6.864, 6.724], [7.392, 6.573, 8.57], [1.374, 1.316, 13.113], [0.96, 1.546, 11.52], [5.599, 3.46, 10.967], [6.426, 0.661, 8.698], [5.734, 0.405, 10.121], [9.423, 4.65, 11.261], [10.016, 9.482, 6.687], [9.395, 3.806, 5.623], [9.516, 3.401, 10.16], [6.313, 7.209, 10.988], [1.805, 7.222, 12.503], [0.58, 0.2, 6.504], [9.253, 4.039, 12.707], [1.262, 1.297, 7.507], [8.175, 3.65, 7.936], [7.003, 2.709, 5.697], [5.21, 2.218, 11.935], [2.8, 5.073, 11.319], [0.353, 3.848, 6.347], [1.536, 0.612, 8.936], [5.041, 6.431, 7.414], [3.327, 0.774, 10.881], [3.737, 4.37, 6.577], [2.959, 6.075, 12.584], [5.783, 1.675, 6.006], [3.136, 2.977, 6.012], [6.992, 3.147, 10.293], [4.432, 2.27, 5.279], [0.058, 1.748, 13.984], [7.929, 3.869, 6.35], [3.054, 4.346, 9.915], [2.006, 1.469, 10.282], [6.676, 9.743, 7.963], [6.801, 7.912, 6.221], [5.627, 1.62, 7.64], [6.175, 0.134, 5.564], [7.288, 8.773, 14.138], [0.434, 5.36, 6.964], [0.163, 8.031, 6.271], [10.118, 8.408, 9.44], [0.397, 8.63, 10.854], [1.463, 10.186, 13.126], [0.05, 5.854, 11.213], [0.928, 6.899, 7.177], [2.892, 5.455, 8.754], [7.207, 5.324, 6.239], [4.838, 0.655, 11.483], [7.532, 1.531, 15.682], [2.156, 3.014, 9.768], [3.032, 5.178, 13.913], [3.187, 2.815, 17.977], [1.082, 0.438, 21.428], [9.827, 8.543, 23.438], [6.295, 6.673, 19.768], [3.286, 6.516, 16.353], [2.83, 1.854, 21.911], [9.848, 1.718, 19.8], [7.629, 6.971, 17.569], [6.331, 0.484, 23.382], [5.985, 9.657, 16.713], [9.828, 7.103, 21.914], [9.063, 5.96, 15.114], [9.608, 2.395, 17.236], [8.383, 2.742, 18.822], [4.578, 8.217, 21.624], [5.012, 3.326, 18.16], [1.151, 5.242, 19.448], [6.736, 1.761, 19.746], [4.579, 9.69, 23.013], [8.09, 5.689, 21.428], [2.829, 0.485, 23.384], [8.076, 8.215, 21.626], [2.672, 10.238, 16.895], [1.388, 5.955, 17.495], [2.263, 6.962, 19.727], [6.325, 8.543, 23.44], [4.578, 2.968, 21.621], [6.33, 5.733, 23.383], [4.579, 4.44, 23.011], [5.071, 4.942, 19.383], [9.675, 7.74, 12.993], [9.832, 5.734, 23.388], [2.829, 5.735, 23.386], [2.83, 8.545, 23.438], [8.09, 0.437, 21.428], [1.081, 5.687, 21.429], [9.831, 0.483, 23.386], [0.965, 8.031, 18.497], [2.928, 4.365, 19.293], [8.079, 2.966, 21.626], [4.587, 6.174, 17.903], [4.892, 7.504, 15.69], [1.917, 1.768, 16.638], [1.078, 8.216, 21.627], [-0.266, 7.821, 17.02], [5.519, 9.526, 14.767], [2.827, 7.105, 21.913], [6.326, 7.104, 21.914], [1.079, 9.69, 23.013], [2.806, 8.286, 17.395], [4.052, 0.863, 17.798], [7.195, 1.656, 17.271], [4.584, 0.441, 21.428], [9.831, 3.293, 23.435], [8.079, 9.689, 23.013], [6.327, 3.294, 23.437], [1.082, 2.966, 21.624], [1.081, 4.439, 23.013], [8.228, 6.036, 19.227], [2.831, 3.294, 23.437], [5.998, 9.231, 19.186], [5.899, 0.503, 18.456], [6.328, 1.856, 21.912], [1.171, 10.053, 18.46], [0.92, 9.984, 15.791], [8.082, 4.439, 23.012], [5.918, 7.821, 17.79], [9.7, 4.496, 19.091], [0.021, 1.28, 15.961], [9.83, 1.852, 21.911], [4.58, 5.69, 21.427], [7.105, 4.368, 19.018], [0.197, 6.38, 16.005], [2.531, 2.328, 13.68], [6.828, 6.158, 13.493], [9.259, 4.169, 14.518], [1.813, 8.994, 14.465], [8.715, 0.481, 15.384], [0.45, 4.35, 15.25], [5.589, 4.721, 11.956], [3.462, 9.753, 15.069], [5.341, 3.599, 14.527], [3.228, 4.212, 16.235], [2.11, 3.774, 14.805], [0.961, 0.909, 19.621], [6.202, 1.054, 14.853], [10.03, 7.03, 19.72], [8.844, 10.361, 12.822], [1.718, 7.251, 15.096], [8.188, 7.214, 14.125], [4.352, 6.912, 12.561]]}, "run_times": ["melt and quench of 2 cells with the learned potential PET-MAD, 64 runs (163 atoms): 2,168 to 7,586 s each on 4 vCPUs (AMD EPYC, Intel Xeon).", "r²SCAN relaxation, 128 runs (163 atoms): 116 to 710 s each on 16 vCPUs (AMD EPYC, Intel Xeon).", "HSE06 single point, 4 runs (163 atoms): 454 to 679 s each on 16 vCPUs (AMD EPYC)."]}